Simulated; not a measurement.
{"formula": "SrAg9Bi2", "space_group": "R-3m", "property": "relaxed structure and formation energy", "method": {"name": "r²SCAN", "program": "dft", "known_error": "On alloys and other crystals with few anions or none in our tests, it missed measured formation enthalpies by 0.05 eV per atom and volumes by 1.5% on average. Its competing phases and elements may have used any of our builds. Put on one zero, their energies agreed within 0.13 meV per atom in nine of ten, but about one magnetic run in fifty ended in another state."}, "notes": ["The hull is built from a list of measured and predicted phases of these elements, in the same method. Most of those were relaxed by a learned potential and then loosely by DFT, which in a few left the potential's cell as it was.", "In our tests the cohesive energies of 22 transition metals missed by 0.4 eV per atom on average, and a compound carries its elements' errors in proportion.", "Without spin–orbit coupling, which lowers free atoms of Tl, Pb, Bi and Po, the cohesive energy is too high.", "The states at the Fermi level are averaged over about 0.1 eV.", "A label such as Ag1 counts that element's sites, in the structure's order.", "The formation energy is relative to fcc Sr (ferromagnetic in r²SCAN, unlike the real metal; the moments lower that metal by about 8 meV per Sr atom), fcc Ag and rhombohedral Bi.", "Our list of phases has no other structure of this formula, so none was compared."], "values": {"formation_energy_eV_per_atom": -0.074, "energy_above_hull_meV_per_atom": 106, "cohesive_energy_eV_per_atom": 2.76, "band_gap_eV": 0.0, "states_at_fermi_level_per_eV_per_atom": 0.44, "unenhanced_sommerfeld_coefficient_mJ_per_K2_per_mol_of_atoms": 1.04, "density_g_per_cm3": 9.53, "volume_Å3_per_atom": 21.44, "magnetic_order": "none", "formation_energy_with_spin_orbit_eV_per_atom": -0.067, "band_gap_with_spin_orbit_eV": 0.0, "states_at_fermi_level_with_spin_orbit_per_eV_per_atom": 0.41, "dimensions_of_bonding": 3, "is_polar": false, "nearest_neighbours_Å": {"Ag–Ag": 2.81, "Ag–Bi": 3.29, "Sr–Ag": 3.3}, "neighbours": {"Sr": "18 Ag (6 at 3.30 and 12 at 3.66 Å) and 2 Bi at 3.91 Å", "Ag1": "6 Ag at 2.81 Å and 6 Bi at 3.36 Å [icosahedron]", "Ag2": "9 Ag (6 at 2.82 and 3 at 3.30 Å) and 3 Sr at 3.30 Å", "Ag3": "7 Ag at 2.81 to 2.88 Å, 3 Bi (2 at 3.29 and 1 at 3.32 Å) and 2 Sr at 3.66 Å [icosahedron]", "Bi": "12 Ag (6 at 3.29, 3 at 3.32 and 3 at 3.36 Å), 3 Bi at 3.54 Å and 1 Sr at 3.91 Å"}, "lowest_mixture_of_other_formulas": [{"formula": "Ag", "share_of_atoms": 0.667}, {"formula": "SrAgBi", "space_group": "P6_3/mmc", "share_of_atoms": 0.25, "formation_energy_eV_per_atom": -0.72, "structure_is_from": "the Materials Project"}, {"formula": "Bi", "share_of_atoms": 0.083}], "energy_above_that_mixture_meV_per_atom": 106}, "structure": {"cell": {"a": 5.715, "c": 27.295}, "sites": [["Sr", "3a", 0, 0, 0], ["Ag", "3b", 0, 0, 0.5], ["Ag", "6c", 0, 0, 0.3337], ["Ag", "18h", 0.1651, 0.8349, 0.2494], ["Bi", "6c", 0, 0, 0.1433]], "relaxed_in": "r²SCAN", "before_relaxation": {"source": "a calculated one from the Alexandria database", "space_group": "R-3m", "cell": {"a": 5.77, "c": 27.616}, "sites": [["Sr", "3a", 0, 0, 0], ["Ag", "3b", 0, 0, 0.5], ["Ag", "6c", 0, 0, 0.3337], ["Ag", "18h", 0.1648, 0.8352, 0.2489], ["Bi", "6c", 0, 0, 0.1414]]}}, "notes_on_the_results": {"notes": ["DFT reaches this structure both by itself and after a learned potential has taken the relaxation's first steps. No distortion of lower symmetry was looked for, except any that an order of spins or orbitals brings, so the crystal may be unstable against one.", "The values with spin–orbit coupling rest on a further run, with no atom moved. All the others leave it out. The coupling's change in the states at the Fermi level is only rough, above all near a band's edge, since its tetrahedra aren't corrected for the bands' curvature.", "No lower state came from starting with parallel or opposed spins."]}, "run_times": {"relaxation_and_ground_state": ["The learned potential PET-MAD, first guess at the structure, which DFT may not use (12 atoms): 12 s on 4 vCPUs (AMD EPYC).", "r²SCAN single point, 9 runs (12 atoms): from 17 s (196 k-points, light settings) to 54 s (196 k-points, spin-polarised, light settings) on 4 vCPUs (Intel Xeon), summing to 4.4 min.", "r²SCAN single point, 4 runs (24 atoms, spin-polarised, light settings): from 11 s (98 k-points) to 82 s (100 k-points) on 16 vCPUs, summing to 2.5 min.", "r²SCAN relaxation (12 atoms, 196 k-points, 7 steps): 13 s on 16 vCPUs (AMD EPYC).", "r²SCAN relaxation (12 atoms, 64 k-points, 4 steps): 15 s on 4 vCPUs (Intel Xeon).", "r²SCAN single point with band energies (12 atoms, 196 k-points, bands at 98 k-points): 9 s on 16 vCPUs (AMD EPYC).", "r²SCAN single point with density of states (12 atoms, 108 k-points, 864-point k-mesh for the density of states): 10 s on 16 vCPUs (Intel Xeon).", "r²SCAN+SOC single point with density of states (12 atoms, 108 k-points, 864-point k-mesh for the density of states): 53 s on 16 vCPUs (Intel Xeon).", "Together these used 82 vCPU-minutes."]}}